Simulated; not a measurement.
{"formula": "V2B", "space_group": "I4/mcm", "property": "orbital make-up of the electronic states", "method": {"name": "r²SCAN, with Löwdin's projections of the states", "program": "our DFT code", "known_error": "In our tests on 61 crystals, our DFT code and VASP agreed within 0.05 eV on a centre and 1 point on a share nine times in ten, but another choice of orbitals often changes a share by 10 to 60% of itself, and typically moves a centre by 0.1 eV, or by 0.3 for an early metal's d and 0.7 for a metal's p."}, "notes": ["Our DFT code projects the states on free atoms' orbitals, made orthogonal by Löwdin's method, and our own script averages over energy, so counts and shares are approximate.", "A shell's centre is the mean energy of the middle 80% of its filled states, over all its element's atoms, and its marks are the means around their 10% and 90% points. Its count includes its share of the bonds, so a formally empty shell has one too.", "Energies are from the Fermi level, and states are counted down to −17 eV. A shell may have gaps between its marks, so its centre is a mean and needn't be a level. Weight in a distant band can pull a mark far out, and the centre too.", "Densities of states are of both spins, and are converged to about 5%, except beside narrow peaks and in dips. Those at the Fermi level are averaged over about 0.1 eV, so beside a steep edge they take in its tail.", "The rest of the states lies in shells that aren't named, such as most elements' outer s, or in no orbital, as between the atoms. Most metals' empty p shells aren't projected on, so their neighbours' counts and shares take in part of that weight."], "structure": {"cell": {"a": 5.326, "c": 4.401}, "sites": [["V", "8h", 0.1646, 0.6646, 0], ["B", "4a", 0, 0, 0.25]], "relaxed_in": "r²SCAN", "starting_structure": "a calculated one from the Alexandria database"}, "values": {"filled_shells": {"V 3d": {"electrons_per_atom": 3.9, "centre_eV": -1.95, "lower_mark_eV": -4.5, "upper_mark_eV": -0.6}, "B 2p": {"electrons_per_atom": 2.7, "centre_eV": -3.44, "lower_mark_eV": -6.9, "upper_mark_eV": -1.5}}, "states_at_the_fermi_level_per_eV_per_atom": 0.58, "mean_states_per_eV_per_atom_in_ranges_from_the_fermi_level": {"−1.5 to 0 eV": 0.71, "−0.3 to 0 eV": 0.56, "0 to 0.3 eV": 0.58, "0 to 1.5 eV": 0.69}, "shares_at_the_fermi_level_percent": {"V 3d": 90, "B 2p": 3, "the rest": 7}, "states_at_the_fermi_level_per_eV_per_atom_of_its_element": {"V 3d": 0.78, "B 2p": 0.058}}, "ground_state": {"method": "r²SCAN", "program": "our DFT code", "energy_above_hull_meV_per_atom": 55, "magnetic_order": "none"}, "notes_on_the_results": {"notes": ["Within 1.5 eV of the Fermi level the density of states, per eV and atom and averaged over about 0.1 eV, is highest (1.27) at the lower end of that range. Within 1.5 eV of the Fermi level it is lowest (0.40) at −0.50 eV."]}, "run_times": {"this_property": ["Our DFT code, r²SCAN single point with density of states (6 atoms, 11×11×11 k-mesh, 19×19×19 k-mesh for the density of states): 7 s on 16 vCPUs (AMD EPYC)."]}}